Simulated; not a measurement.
{"formula": "Cu3TiF8", "space_group": "C222", "property": "magnetic moments under pressure", "method": {"name": "r²SCAN+U (U = 1.4 eV on Ti), from cells of slightly less and more volume with the shape and atoms relaxed, at 0 K", "program": "dft", "known_error": "In our tests of r²SCAN on three strongly magnetic metals, the net moment's fall with pressure was within 12% of the measured one in two of them, but three times too small in YFe₂, and in 29 crystals whose d ln m/d ln V was 1 or more, another meta-GGA found no magnetic order in half, and typically differed by a factor of two in the rest."}, "notes": ["The remaining notes are on the crystal's structure and ground state.", "r²SCAN+U can choose the wrong magnetic order, or give one to a crystal that really has none."], "caution": "Some of these results are doubtful; see the notes after them.", "structure": {"cell": {"a": 5.281, "b": 9.933, "c": 6.311}, "sites": [["Cu", "2a", 0, 0, 0], ["Cu", "4k", 0.25, 0.25, 0.7705], ["Ti", "2d", 0, 0, 0.5], ["F", "4g", 0, 0.195, 0], ["F", "4h", 0, 0.1937, 0.5], ["F", "8l", 0.2429, 0.0192, 0.7136]], "relaxed_in": "r²SCAN+U (U = 1.4 eV on Ti)", "starting_structure": "a calculated one from the Alexandria database"}, "values": {"log_moment_slope_with_log_volume": -1.06, "hydrostatic_bulk_modulus_GPa": 40.7}, "ground_state": {"method": "r²SCAN+U", "program": "dft", "energy_above_hull_meV_per_atom": 148, "magnetic_order": "ferromagnetic"}, "notes_on_the_results": {"notes": ["With 2% less and more volume (steps of 0.02 in ln V), and the shape and atoms relaxed, in the same magnetic order, the pressure changes by +0.86 and −0.77 GPa, which is a bulk modulus of 40.7 GPa. Each 1% of volume changes a by 0.50%, b by 0.35% and c by 0.15%.", "The integral of the spin density's size, which is 0.11 μB per atom, changes by +2.22% when squeezed and by −2.01% when stretched, so d ln m/d ln V is −1.06. The net moment doesn't change.", "Its elastic constants didn't settle whether the structure is mechanically stable, and these results are for it with its symmetry kept.", "The remaining notes are on the crystal's structure and ground state.", "The crystal comes out as a metal with its U, which suits insulators: a U favours moments, and an order of charges or orbitals that would open a gap can be missed."]}, "run_times": {"this_property": ["r²SCAN+U relaxation in a fixed cell, 8 runs (12 atoms, 576 k-points, spin-polarised): from 33 s (1 step) to 80 s (5 steps) on 16 vCPUs (AMD EPYC), summing to 7.2 min."]}}